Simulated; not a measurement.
{"fragment": "Ru(dmbd)(CO)3", "formula": "RuC9H10O3", "covered_by": "NH*, 10 in the cell, or 5.9 a nm²", "abbreviations": {"dmbd": "2,3-dimethylbutadiene, C6H10"}, "face": "Ru(10-15)", "about": "Part of a network of reactions for the thermal atomic layer deposition of Ru on itself. The slab was cut from the crystal at rev-vdW-DF2's lattice (a = 2.711, c = 4.276 Å), and is 7.2 Å thick, with its lowest 50% of atoms held. It has narrow (0001) terraces, between steps of both close-packed sorts. In rev-vdW-DF2's tests of this slab with Cl, CO and an adatom, a finer k-mesh than the energies' moved an energy of adsorption by up to 0.01 eV (0.6%), a wider cell (where the site was the same) by 0.01 eV (0.6%), and more held layers by 0.13 eV (7.0%), where the percentages are of those energies' mean size.", "method": "Plane-wave PAW DFT in our DFT code. rev-vdW-DF2 made the structures and vibrations, from starts that learned potentials proposed, and r²SCAN+rVV10, optB88-vdW and RPBE are single points on those structures. optB88-vdW is close kin to rev-vdW-DF2, so their agreement shows little. RPBE has no dispersion, so it binds large fragments too weakly, to the slab and to each other. A star marks what is adsorbed. Energies are electronic, with no zero-point energy unless they say so. PET-MAD ran with D3 dispersion. The slab is Ru100, with its lowest 50 atoms held, in a cell of 1.69 nm² by 30 Å, with a dipole correction. Its k-mesh is 2×2 shifted for structures and 2×2 shifted for energies, which are extrapolated from a Gaussian smearing of 0.2 eV. Each energy had a search for lower electronic states. rev-vdW-DF2's also tested for a magnet, and the other methods have spin only where it found one. In a bond or a structure the slab's atoms are marked (s) and the layer's (l), and z is from the slab's highest atom under the layer alone. Atoms count as bonded within 1.22 times the sum of their covalent radii plus 0.1 Å, and hollows of different stacking aren't told apart. Wavenumbers are with the slab held still, so by the reduced mass the stretch of a bond to one of its atoms is too low, by up to about half where that atom is much the lighter. The layer is held still too, so the stretch of a heavy atom's bond to one of its light atoms can be several times too low. The layer's copies are spectators, and whatever the equation names is added to them. Every structure has that same count, which stay whole on the slab but are arranged anew, and its energy is taken against the layer alone, as its own search arranged it, which needn't be the lowest way. What is added can squeeze the spectators into the rest of a small cell, which can cost more than on a wide face at this coverage. Only a metal atom that is added, bare or in a complex, may bond to spectators, and not if one of its ligands is their like. Any other bond to one counts as another species, and so as another step. Whether such a layer would form, or last at a process's temperature, isn't tested here.", "the_layer_alone_in_rev-vdW-DF2": {"copies_by_their_bonds": {"N to 3 Ru": 8, "N to 4 Ru": 2}}, "known_errors": ["Against 9 binding energies of H, O and small molecules on Ru, Rh and Ir, derived from measurements, the mean absolute error was 0.33 eV (29% of the mean size) in rev-vdW-DF2, 0.49 (43%) in r²SCAN+rVV10, 0.33 (29%) in optB88-vdW and 0.29 (25%) in RPBE. In rev-vdW-DF2, all of them were too strong. RPBE's error is mostly that of NH₃ and two alkanes, which it binds too weakly or not at all. In rev-vdW-DF2, 7 differences between them of over 0.2 eV (0.61 on average) were 25% off, and 100% had the right sign. So rev-vdW-DF2 missed our pass mark (0.2 eV and 25%, with differences under 50% off and 85% right in sign). Trends between faces are barely tested. No measured case had a halogen, a precursor or a large ligand, or was on Mo or a compound.", "In all 26 whole reactions that were checked against tabulated enthalpies (of metal halides, carbonyls and RuO₄), all four methods put the way from the gaseous precursor to the film too far uphill, by a mean 1.6 to 1.9 eV a molecule (47% to 57% of the mean size). Their spread doesn't show this error, and how it's shared among the steps is unknown.", "That check is of clean faces. Among spectators only two values were checked, water's binding among O on Ru and CO's barrier to burning among O on Rh (with 0.44 of a layer, against the measured 0.5), and the mean absolute error was 0.18 eV (20% of the mean size) in rev-vdW-DF2, 0.33 (37%) in r²SCAN+rVV10, 0.18 (21%) in optB88-vdW and 0.27 (30%) in RPBE. These are too few for a pass.", "A lower arrangement may exist. A fragment that is no step's reactant has seldom had such a start.", "Of 161 random states and tops on covered faces, a search twice as long from another seed found one lower by over 0.1 eV for 29 (18%), by 1.12 eV at most, and only a higher one for 25. It found one for 1 of the 2 that had none.", "In 14 random cases with no spin in the narrower cells, VASP's r²SCAN+rVV10 gave the saddles' heights over their two ends within 0.008 eV of this program's on average (1.0% of their mean size), and 0.04 eV at worst."], "search": "The learned potential PET-MAD relaxed 56 starts, and then 32 changes to the lowest. The starts brought the free molecule down onto the layer or into a hole in it, or took its poses from the clean face, so a lower form may lie behind a barrier. One more had DFT's state on the clean face, held while the spectators settled. Some were set aside, as it broke up (2 starts). Another learned potential relaxed the lowest again. DFT relaxed 8 of the proposed structures. The given state is from one that was taken from the path of a step.", "reaction": "Ru(dmbd)(CO)3(g) → Ru(dmbd)(CO)3*", "its_energy_eV": {"covered": {"rev-vdW-DF2": -3.19, "r²SCAN+rVV10": -3.76, "optB88-vdW": -3.18, "RPBE": -0.36, "range": "3.40 eV, 130% of their mean size (0.58 eV without RPBE)", "signs": "agree"}, "clean": {"rev-vdW-DF2": -4.85, "r²SCAN+rVV10": -5.6, "optB88-vdW": -4.67, "RPBE": -1.89}}, "rise_from_the_clean_face_eV": {"rev-vdW-DF2": 1.66, "r²SCAN+rVV10": 1.84, "optB88-vdW": 1.49, "RPBE": 1.53, "range": "0.35 eV, 21% of their mean size (0.35 eV without RPBE)", "signs": "agree"}, "entrance": "PET-MAD pressed the molecule through the layer onto the slab and lifted it off in several ways, and DFT relaxed only the highest point of the lowest one or two, with the height of its centre held and springs that keep its bonds from stretching far, which can raise it. A point whose layer then moved by over 0.8 Å is passed over, so the easiest way in may be lower. It lay 4.5 Å from the slab, and at -0.19 eV against the free molecule in rev-vdW-DF2. So no clear barrier over the gas was seen, but the potential may hide one further in.", "in_rev-vdW-DF2": {"bonded": "Ru to 5 Ru; C to 1 Ru (×4); C to 3 Ru; O to 1 Ru", "bonded_on_the_clean_face": "Ru to 5 Ru; C to 2 Ru (×2); C to 1 Ru (×2); O to 1 Ru (×2)", "bonds_to_the_slab_Å": {"Ru1–Ru(s)": [2.71, 2.72, 2.76, 2.8, 2.9], "C2–Ru(s)": [2.15], "C5–Ru(s)": [2.37], "C10–Ru(s)": [2.44], "C18–Ru(s)": [2.02], "C22–Ru(s)": [2.14, 2.31, 2.46], "O23–Ru(s)": [2.21]}, "own_bonds_Å": {"C2–C5": 1.47, "C5–C6": 1.52, "C5–C10": 1.42, "Ru1–C11": 2.22, "C10–C11": 1.47, "C10–C14": 1.52, "Ru1–C18": 2.09, "C18–O19": 1.2, "Ru1–C20": 1.87, "C20–O21": 1.17, "Ru1–C22": 1.99, "C22–O23": 1.25}, "bader_charge_e": -1.15, "bader_charges_e": {"Ru1": 0.51, "C2": -0.14, "C5": -0.08, "C6": 0.01, "C10": -0.07, "C11": -0.12, "C14": 0.03, "C18": 0.69, "O19": -1.14, "C20": 0.9, "O21": -1.14, "C22": 0.42, "O23": -1.1}, "work_function_eV": {"the_layer_alone": 3.76, "with_it": 4.02}, "wavenumbers_cm-1": "54 58 86 92 100 132 145 150 158 167 175 184 200 239 266 282 301 348 365 371 391 409 423 427 442 463 465 487 494 515 527 559 591 705 753 772 878 957 973 983 990 1004 1034 1058 1170 1176 1268 1345 1354 1390 1407 1427 1432 1437 1446 1457 1464 1693 1911 2894 2902 2935 2987 2992 3005 3037 3042 3046 3059", "to_the_nearest_spectators_Å": ["O21–H(l) 2.66", "C18–N(l) 2.67", "C2–N(l) 2.75"], "structure_Å": "Ru1 0.00 0.00 0.81; C2 3.41 -2.26 1.90; H3 4.09 -2.86 2.52; H4 2.37 -2.58 2.02; C5 3.64 -0.81 2.00; C6 5.07 -0.37 2.28; H7 5.27 -0.46 3.36; H8 5.81 -0.98 1.75; H9 5.26 0.67 1.99; C10 2.60 0.11 2.29; C11 1.24 -0.31 2.62; H12 1.12 -1.37 2.87; H13 0.80 0.31 3.41; C14 2.98 1.49 2.79; H15 3.71 2.01 2.16; H16 3.43 1.38 3.80; H17 2.10 2.12 2.90; C18 0.06 2.01 1.37; O19 -0.38 2.75 2.21; C20 -1.39 0.13 2.05; O21 -2.17 0.32 2.90; C22 0.13 -1.96 0.49; O23 0.15 -3.04 1.12; Ru(s) -0.62 1.01 -1.64; Ru(s) 0.69 -1.42 -1.50; Ru(s) -1.97 -1.30 -0.61; Ru(s) 1.36 2.13 -0.16; Ru(s) 2.73 -0.26 -0.12; Ru(s) 4.00 -2.67 -0.13; Ru(s) -0.58 -3.69 -0.86; H(l) -4.73 0.27 2.21; N(l) 1.89 3.85 0.71; N(l) 5.73 -3.19 0.75"}, "doubts": ["Some of these results are doubtful; see the notes after them."], "notes_on_the_results": {"doubts": ["In rev-vdW-DF2 3 of 8 starts of Ru(dmbd)(CO)3* didn't stay as they were. The lowest of those became Ru(dmbd)(CO)2* + CO*, 0.38 eV above the given state, which may be short-lived.", "On PET-MAD 18 of 112 starts of Ru(dmbd)(CO)3* on the clean face broke up, so it may split as it lands. Its state is only the lowest that stayed whole."]}, "run_times": ["a search for a fragment's layers with the learned potential PET-MAD (170 atoms): 4,888 s on 16 vCPUs (AMD EPYC).", "anneals by molecular dynamics, and relaxations with a learned potential, and not DFT (120 atoms): 128 s on one shared H100.", "relaxations with a learned potential, and not DFT, 2 runs (120 to 143 atoms): 1 to 2 s each on one shared H100.", "rev-vdW-DF2 relaxation of a slab in our DFT code, 13 runs (120 to 143 atoms): 164 to 1,864 s each on 16 vCPUs (AMD EPYC, Intel Xeon).", "rev-vdW-DF2 single point on a slab in our DFT code, with a search for lower electronic states, 5 runs (120 to 143 atoms): 76 to 961 s each on 16 vCPUs (AMD EPYC).", "a search for a fragment's poses with the learned potential PET-MAD (123 atoms): 3,363 s on 16 vCPUs (Intel Xeon).", "a search for a fragment's poses among spectators with the learned potential PET-MAD (143 atoms): 1,354 s on 16 vCPUs (AMD EPYC).", "a search for spectators' places around a held fragment with the learned potential PET-MAD (143 atoms): 217 s on 16 vCPUs (AMD EPYC).", "r²SCAN+rVV10 single point on a slab in our DFT code, with a search for lower electronic states, 3 runs (120 to 143 atoms): 493 to 1,011 s each on 16 vCPUs (AMD EPYC, Intel Xeon).", "optB88-vdW single point on a slab in our DFT code, with a search for lower electronic states, 3 runs (120 to 143 atoms): 91 to 157 s each on 16 vCPUs (AMD EPYC, Intel Xeon).", "RPBE single point on a slab in our DFT code, with a search for lower electronic states, 3 runs (120 to 143 atoms): 72 to 134 s each on 16 vCPUs (AMD EPYC, Intel Xeon).", "rev-vdW-DF2 force constants of an adsorbate by finite differences in our DFT code, 4 runs (143 atoms): 1,193 to 2,482 s each on 16 vCPUs (AMD EPYC).", "rev-vdW-DF2 relaxation with a molecule's height held in our DFT code, with the learned potential PET-MAD choosing the steps, 2 runs (143 atoms): 507 to 1,441 s each on 16 vCPUs (AMD EPYC, Intel Xeon)."]}